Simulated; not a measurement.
{"formula": "MgBeSn2P4", "space_group": "I-4", "property": "Raman spectrum", "method": {"name": "harmonic modes at Γ, from force constants, Born charges and Raman tensors by perturbation theory in r²SCAN, with Placzek's formula for a powder's areas at 532 nm and 300 K, off resonance", "program": "The DFT code, with our own scripts for the modes, their symmetries and their areas", "known_error": "In our tests on 40 insulators, half of 110 measured Raman lines were met within 1.4%, and nine in ten within 7%; the line of largest area was the one that is measured strongest in 8 of 10 crystals (whose spectra we took from memory), and no efficiency was set against a measured one."}, "notes": ["Strongest means of largest area. Widths aren't calculated, and a narrow line may stand taller.", "Only a few kinds of bond are examined in naming a mode's motion, so it may also stretch others.", "Stability away from Γ wasn't calculated.", "The values leave out spin–orbit coupling.", "The remaining notes are on the crystal's structure and ground state.", "The gap in r²SCAN is typically 20 to 30% too narrow, by our tests."], "caution": "Some of these results are doubtful; see the notes after them.", "values": {"lines_allowed_by_symmetry": 15, "strongest_line_cm-1": 289, "strongest_line_percent_of_area": 37, "strongest_line_efficiency_1e-9_per_cm_per_sr": 6900, "total_efficiency_1e-9_per_cm_per_sr": 19000, "lines": [{"frequency_cm-1": 96, "symmetry": "E", "area_percent_of_strongest": 3, "kinetic_energy_and_motion": "Sn 76%, P 19%"}, {"frequency_cm-1": 125, "symmetry": "B", "area_percent_of_strongest": 4, "kinetic_energy_and_motion": "Sn 74%, P 15%"}, {"frequency_cm-1": 142, "symmetry": "B", "area_percent_of_strongest": 17, "kinetic_energy_and_motion": "P 39%, Sn 31%, Mg 23%"}, {"frequency_cm-1": 161, "symmetry": "E", "area_percent_of_strongest": 26, "kinetic_energy_and_motion": "P 45%, Mg 31%, Sn 19%"}, {"frequency_cm-1": 274, "symmetry": "E", "area_percent_of_strongest": 2, "kinetic_energy_and_motion": "P 51%, Sn 29%; stretches Sn–P"}, {"frequency_cm-1": 289, "symmetry": "A", "area_percent_of_strongest": 100, "kinetic_energy_and_motion": "P 100%; stretches Be–P symmetrically"}, {"frequency_cm-1": 301, "symmetry": "B", "area_percent_of_strongest": 12, "kinetic_energy_and_motion": "P 59%, Sn 21%; bends BeP₄ groups"}, {"frequency_cm-1": 301, "symmetry": "A", "area_percent_of_strongest": 11, "kinetic_energy_and_motion": "P 100%; turns BeP₄ groups"}, {"frequency_cm-1": 329, "symmetry": "E", "area_percent_of_strongest": 24, "kinetic_energy_and_motion": "P 85%; stretches Sn–P"}, {"frequency_cm-1": 332, "symmetry": "B", "area_percent_of_strongest": 22, "kinetic_energy_and_motion": "P 81%; stretches Sn–P"}, {"frequency_cm-1": 333, "symmetry": "A", "area_percent_of_strongest": 14, "kinetic_energy_and_motion": "P 100%; bends BeP₄ groups"}, {"frequency_cm-1": 356, "symmetry": "E", "area_percent_of_strongest": 7, "kinetic_energy_and_motion": "P 50%, Mg 46%; stretches Mg–P"}, {"frequency_cm-1": 394, "symmetry": "B", "area_percent_of_strongest": 2, "kinetic_energy_and_motion": "P 57%, Mg 42%; stretches Mg–P"}, {"frequency_cm-1": 477, "symmetry": "E", "area_percent_of_strongest": 19, "kinetic_energy_and_motion": "Be 81%, P 18%; stretches Be–P antisymmetrically"}, {"frequency_cm-1": 520, "symmetry": "B", "area_percent_of_strongest": 4, "kinetic_energy_and_motion": "Be 82%, P 17%; stretches Be–P antisymmetrically"}], "optical_modes_by_where_symmetry_allows_them": {"Raman": "3A", "Raman and infrared": "6B + 6E"}, "mean_electronic_permittivity": 9.18}, "structure": {"cell": {"a": 5.613, "c": 11.34}, "sites": [["Mg", "2a", 0, 0, 0], ["Be", "2c", 0, 0.5, 0.25], ["Sn", "2b", 0, 0, 0.5], ["Sn", "2d", 0, 0.5, 0.75], ["P", "8g", 0.2251, 0.2739, 0.1346]], "relaxed_in": "r²SCAN", "starting_structure": "a calculated one from the Open Quantum Materials Database"}, "ground_state": {"method": "r²SCAN", "program": "dft", "energy_above_hull_meV_per_atom": 30, "magnetic_order": "none"}, "notes_on_the_results": {"notes": ["In the vibration at 289 cm⁻¹, with the largest move of an atom taken as 0.1 Å, the first-order changes of length include +0.08 Å for Be–P (2.22 Å long) and −0.09 to 0.00 Å for Sn–P (2.51 to 2.54 Å long, and changing most at 2.54).", "With a least direct gap of only 1.52 eV in r²SCAN, the Raman strengths are rough, and in our test a gap of 1.2 eV gave ZnO the wrong strongest line. They grow fast as a gap narrows, so any error in the gap shows in them, and a laser of 2.33 eV that is near the real gap, or above it, gives other strengths, by resonance.", "Polar modes are given at their transverse frequencies, with only the Raman area that is scattered within about 15 cm⁻¹ of those. Their longitudinal and oblique waves scatter at other frequencies, up to 532 cm⁻¹, and are left out of the lines, the total and the shares."]}, "run_times": {"this_property": ["r²SCAN DFPT Γ-point phonons, permittivity and Born charges with their ground state (8 atoms, 75 k-points, further k-points of its own for the field's response): 62 s on 4 vCPUs (Intel Xeon Platinum 8488C).", "r²SCAN DFPT Raman tensors and χ⁽²⁾ with their ground state (8 atoms, 4×4×4 k-mesh, 8×8×8 k-mesh for the density and further k-points of its own for the field's response): 3.8 min on 16 vCPUs (AMD EPYC).", "Together these used 64 vCPU-minutes."]}}